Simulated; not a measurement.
{"formula": "Y2NbPt3Si4", "space_group": "P-4m2", "property": "orbital make-up of the electronic states", "method": {"name": "r²SCAN, with Löwdin's projections of the states", "program": "our DFT code", "known_error": "In our tests on 61 crystals, our DFT code and VASP agreed within 0.05 eV on a centre and 1 point on a share nine times in ten, but another choice of orbitals often changes a share by 10 to 60% of itself, and typically moves a centre by 0.1 eV, or by 0.3 for an early metal's d and 0.7 for a metal's p."}, "notes": ["Our DFT code projects the states on free atoms' orbitals, made orthogonal by Löwdin's method, and our own script averages over energy, so counts and shares are approximate.", "A shell's centre is the mean energy of the middle 80% of its filled states, over all its element's atoms, and its marks are the means around their 10% and 90% points. Its count includes its share of the bonds, so a formally empty shell has one too.", "Energies are from the Fermi level, and states are counted down to −12 eV, or −17 for Y 4d, Nb 4d and Si 3p. A shell may have gaps between its marks, so its centre is a mean and needn't be a level. Weight in a distant band can pull a mark far out, and the centre too.", "Densities of states are of both spins, and are converged to about 5%, except beside narrow peaks and in dips. Those at the Fermi level are averaged over about 0.1 eV, so beside a steep edge they take in its tail.", "The rest of the states lies in shells that aren't named, such as most elements' outer s, or in no orbital, as between the atoms. Most metals' empty p shells aren't projected on, so their neighbours' counts and shares take in part of that weight.", "The d shell of Y is wide enough to take in part of the neighbours' states, so its weight in the filled states and at the Fermi level can be too high.", "These states are calculated without spin–orbit coupling, which would split Pt 5d."], "caution": "The crystal's structure or ground state is in some doubt; see the notes after the results.", "values": {"filled_shells": {"Y 4d": {"electrons_per_atom": 2.1, "centre_eV": -2.92, "lower_mark_eV": -8.0, "upper_mark_eV": -0.5}, "Nb 4d": {"electrons_per_atom": 4.4, "centre_eV": -2.36, "lower_mark_eV": -6.2, "upper_mark_eV": -0.4}, "Pt 5d": {"electrons_per_atom": 8.9, "centre_eV": -4.61, "lower_mark_eV": -6.7, "upper_mark_eV": -2.2}, "Si 3p": {"electrons_per_atom": 2.9, "centre_eV": -3.97, "lower_mark_eV": -7.4, "upper_mark_eV": -1.0}}, "states_at_the_fermi_level_per_eV_per_atom": 0.33, "mean_states_per_eV_per_atom_in_ranges_from_the_fermi_level": {"−1.5 to 0 eV": 0.48, "−0.3 to 0 eV": 0.33, "0 to 0.3 eV": 0.39, "0 to 1.5 eV": 0.46}, "shares_at_the_fermi_level_percent": {"Nb 4d": 35, "Y 4d": 21, "Si 3p": 19, "Pt 5d": 16, "the rest": 9}, "states_at_the_fermi_level_per_eV_per_atom_of_its_element": {"Y 4d": 0.35, "Nb 4d": 1.16, "Pt 5d": 0.18, "Si 3p": 0.16}}, "structure": {"cell": {"a": 4.151, "c": 10.276}, "sites": [["Y", "2g", 0, 0.5, 0.2611], ["Nb", "1a", 0, 0, 0], ["Pt", "1b", 0.5, 0.5, 0], ["Pt", "2g", 0, 0.5, 0.6202], ["Si", "1c", 0.5, 0.5, 0.5], ["Si", "1d", 0, 0, 0.5], ["Si", "2g", 0, 0.5, 0.8546]], "relaxed_in": "r²SCAN", "starting_structure": "a calculated one from the Alexandria database"}, "ground_state": {"method": "r²SCAN", "program": "our DFT code", "energy_above_hull_meV_per_atom": 65, "magnetic_order": "antiferromagnetic", "kind_of_order_is_decided_in_this_method": false}, "notes_on_the_results": {"notes": ["Within 1.5 eV of the Fermi level the density of states, per eV and atom and averaged over about 0.1 eV, is highest (0.63) at +0.90 eV. Within 1.5 eV of the Fermi level it is lowest (0.30) at the upper end of that range.", "The remaining notes are on the crystal's structure and ground state.", "The magnetic order is undecided, since the lowest states are too close to rank with confidence. Only some starts reach its moments, and DFT often gives such a metal moments that the real one lacks, so this one's may not be real."]}, "run_times": {"this_property": ["Our DFT code, r²SCAN single point with density of states (20 atoms, 243 k-points, 1,024-point k-mesh for the density of states, spin-polarised): 1.9 min on 16 vCPUs (AMD EPYC)."]}}